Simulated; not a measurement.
{"formula": "La8CoRuPd2", "space_group": "P2/m", "property": "relaxed structure and formation energy", "method": {"name": "r²SCAN", "program": "dft", "known_error": "On alloys and other crystals with few anions or none in our tests, it missed measured formation enthalpies by 0.05 eV per atom and volumes by 1.5% on average. Its competing phases and elements may have used any of our builds. Put on one zero, their energies agreed within 0.13 meV per atom in nine of ten, but about one magnetic run in fifty ended in another state."}, "notes": ["DFT took every step of the relaxation. No distortion of lower symmetry was looked for, except any that an order of spins or orbitals brings, so the crystal may be unstable against one.", "The hull is built from a list of measured and predicted phases of these elements, in the same method. Most of those were relaxed by a learned potential and then loosely by DFT, which in a few left the potential's cell as it was.", "In our tests the cohesive energies of 22 transition metals missed by 0.4 eV per atom on average, and a compound carries its elements' errors in proportion.", "The states at the Fermi level are averaged over about 0.1 eV.", "A label such as La1 counts that element's sites, in the structure's order.", "Our list of phases has no other structure of this formula, so none was compared.", "r²SCAN puts the magnetic metals Cr, Fe and Co too low in energy beside many of their compounds, so one that has been made can seem unstable, most of all where that element is among its competing phases. In our tests, the formation energies of CoSb, Co₂P, Zr₂Co, HfCo₂, FeGe, FeSi and Cr₃Si lay about 0.1 to 0.2 eV per atom above measured ones, but those of Pt's alloys with Cr or Fe (CrPt₃, FePt, FePt₃ and Fe₃Pt) lay about as far below."], "caution": "Some of these results are doubtful; see the notes after them.", "structure": {"cell": {"a": 6.69, "b": 8.568, "c": 6.857, "beta": 92.91}, "sites": [["La", "2m", 0.3171, 0, 0.2353], ["La", "2n", 0.3386, 0.5, 0.2545], ["La", "4o", 0.1647, 0.2514, 0.7814], ["Co", "1a", 0, 0, 0], ["Ru", "1b", 0, 0.5, 0], ["Pd", "2l", 0.5, 0.2428, 0.5]], "relaxed_in": "r²SCAN", "before_relaxation": {"source": "a calculated one from the Alexandria database", "space_group": "P2/m", "cell": {"a": 6.815, "b": 8.411, "c": 6.856, "beta": 91.62}, "sites": [["La", "2m", 0.3268, 0, 0.2337], ["La", "2n", 0.3396, 0.5, 0.2443], ["La", "4o", 0.1584, 0.2484, 0.773], ["Co", "1a", 0, 0, 0], ["Ru", "1b", 0, 0.5, 0], ["Pd", "2l", 0.5, 0.2442, 0.5]]}}, "values": {"formation_energy_eV_per_atom": -0.307, "energy_above_hull_meV_per_atom": 93, "cohesive_energy_eV_per_atom": 4.53, "band_gap_eV": 0.0, "states_at_fermi_level_per_eV_per_atom": 1.05, "unenhanced_sommerfeld_coefficient_mJ_per_K2_per_mol_of_atoms": 2.48, "density_g_per_cm3": 6.28, "volume_Å3_per_atom": 32.71, "magnetic_order": "none", "dimensions_of_bonding": 3, "is_polar": false, "nearest_neighbours_Å": {"La–Co": 2.6, "La–Ru": 2.79, "La–Pd": 2.94}, "neighbours": {"La1": "1 Co at 2.60 Å, 2 Pd at 2.98 Å and 4 La (2 at 3.87 and 2 at 3.88 Å)", "La2": "1 Ru at 2.79 Å, 2 Pd at 2.94 Å and 7 La at 3.91 to 4.00 Å", "La3": "1 Ru at 2.86 Å, 1 Co at 2.88 Å, 1 Pd at 3.03 Å and 7 La at 3.81 to 4.09 Å", "Co": "6 La (2 at 2.60 and 4 at 2.88 Å) [octahedron, uneven bonds, angles 83 to 97°]", "Ru": "6 La (2 at 2.79 and 4 at 2.86 Å) [octahedron, angles 84 to 96°]", "Pd": "6 La (2 at 2.94, 2 at 2.98 and 2 at 3.03 Å) [octahedron, angles 83 to 96°]"}, "lowest_mixture_of_other_formulas": [{"formula": "La4Ru", "space_group": "I4_1/amd", "share_of_atoms": 0.417, "formation_energy_eV_per_atom": -0.244, "structure_is_from": "Alexandria"}, {"formula": "LaPd", "space_group": "Cmcm", "share_of_atoms": 0.208, "formation_energy_eV_per_atom": -0.844, "structure_is_from": "the Materials Project"}, {"formula": "La7Pd3", "space_group": "P6_3mc", "share_of_atoms": 0.208, "formation_energy_eV_per_atom": -0.534, "structure_is_from": "the Materials Project"}, {"formula": "LaCo", "space_group": "P6_3/mmc", "share_of_atoms": 0.167, "formation_energy_eV_per_atom": -0.07, "structure_is_from": "our own calculations"}], "energy_above_that_mixture_meV_per_atom": 93, "lower_form_from_a_second_start": {"space_group": "P2/m", "cell": {"a": 6.102, "b": 8.827, "c": 7.054, "beta": 96.76}, "sites": [["La", "2m", 0.3907, 0, 0.2361], ["La", "2n", 0.4038, 0.5, 0.2393], ["La", "4o", 0.1064, 0.2466, 0.7742], ["Co", "1a", 0, 0, 0], ["Ru", "1b", 0, 0.5, 0], ["Pd", "2l", 0.5, 0.2485, 0.5]]}}, "notes_on_the_results": {"notes": ["Started from a learned potential's guess instead, DFT relaxes the crystal into another form, with space group P2/m and 31.44 Å³ per atom, which is 6 meV per atom lower, and which the energy above the hull doesn't count.", "Neighbours in that form: La1 has 1 Co at 2.74 Å, 2 Pd at 2.90 Å and 6 La (3 at 3.73, 2 at 3.77 and 1 at 3.80 Å). La2 has 1 Ru at 2.82 Å, 2 Pd at 2.90 Å and 6 La at 3.70 to 3.83 Å. La3 has 1 Co at 2.82 Å, 1 Ru at 2.86 Å (Co–La–Ru 102°), 1 Pd at 3.26 Å and 6 La at 3.58 to 3.93 Å. Co has 6 La (2 at 2.74 and 4 at 2.82 Å) [octahedron, angles 79 to 101°]. Ru has 6 La (2 at 2.82 and 4 at 2.86 Å) [octahedron, angles 77 to 103°]. Pd has 6 La (4 at 2.90 and 2 at 3.26 Å).", "The other values and the later notes are of the crystal, and not of that form.", "The formation energy is relative to double hcp La, ferromagnetic fcc Co (lower in r²SCAN than its usual form), hcp Ru and fcc Pd (ferromagnetic in r²SCAN, unlike the real metal; the moments lower that metal by about 10 meV per Pd atom).", "No lower state came from starting with parallel or opposed spins."]}, "run_times": {"relaxation_and_ground_state": ["The learned potential PET-OMat, first guess at the structure, which DFT may not use (12 atoms): 9 s on 4 vCPUs (Intel Xeon).", "r²SCAN single point, 4 runs (12 atoms): from 21 s (120 k-points, light settings) to 3.1 min (36 k-points, spin-polarised) on 4 vCPUs (AMD EPYC), summing to 5.0 min.", "r²SCAN single point, 24 runs (12 atoms): from 18 s (224 k-points) to 51 s (120 k-points, spin-polarised, light settings) on 16 vCPUs, summing to 14 min.", "r²SCAN relaxation, 4 runs (12 atoms): from 17 s (36 k-points, 6 steps) to 38 s (96 k-points, 9 steps) on 16 vCPUs, summing to 2.0 min.", "r²SCAN single point with band energies (12 atoms, 108 k-points, bands at 204 k-points): 28 s on 16 vCPUs (AMD EPYC).", "Together these used 4.8 vCPU-hours."]}}